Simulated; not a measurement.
{"formula": "Ca2PdAg", "space_group": "Fm-3m", "property": "optical response and colour of a metal", "method": {"name": "r²SCAN", "program": "dft", "known_error": "In our tests on 21 metals, its reflectance near 633 nm missed the measured one by 4 percentage points in the median, but by 19 to 28 in copper, TiN and AuAl₂, and in an earlier test by 38 in VN."}, "notes": ["The spectrum is that of independent particles, without local fields or spin–orbit coupling. The free electrons' damping isn't calculated, but taken as 0.1 eV. The transitions between bands are smeared by 0.1 eV, and their lifetimes, which would smooth peaks and dips, are left out.", "A reflectance is a flat surface's at normal incidence, and the colour is that of its mirror reflection in daylight. They and ε are means over polarisations. The film is free-standing and has that mean ε, and the sunlight is AM1.5G. The sphere is far smaller than the wavelength, and a value for a range is a mean over photon energy. The dip is the lowest clear local minimum from 390 to 750 nm, and its place is only rough.", "r²SCAN puts the filled d bands of Ag too high, so any transitions from them begin too low, in a true metal by some tenths of an eV.", "The lowest plasmon is taken as the first energy at which ε₁ rises through zero with an ε₂ under 2, or under 5 if that zero is sharp. The strongest peak of energy loss can lie far higher."], "caution": "The crystal's structure or ground state is in some doubt; see the notes after the results.", "structure": {"cell": {"a": 7.189}, "sites": [["Ca", "8c", 0.25, 0.25, 0.25], ["Pd", "4a", 0, 0, 0], ["Ag", "4b", 0.5, 0.5, 0.5]], "relaxed_in": "r²SCAN", "starting_structure": "a calculated one from the Alexandria database"}, "values": {"unscreened_plasma_energy_of_free_electrons_eV": 5.68, "lowest_plasmon_eV": 5.17, "interband_onset_eV": null, "reflectance_percent": {"450 nm": 45, "550 nm": 73, "633 nm": 77, "650 nm": 78}, "permittivity_at_633_nm": {"ε1": -12, "ε2": 7.1}, "dip_in_reflectance": {"wavelength_nm": 460, "reflectance_percent": 44}, "interband_ε2": {"0.5 eV": 11, "0.75 eV": 13, "1 eV": 17, "1.25 eV": 33, "1.5 eV": 21, "2 eV": 6.2, "3 eV": 5.3, "5 eV": 4.2}, "plasmonic_quality_−ε1/ε2_at_633_nm": 1.7, "colour_CIELAB": {"L*": 88, "a*": -3, "b*": 23, "C*": 23}, "sunlight_absorbed_by_an_opaque_piece_percent": 30, "daylight_through_a_10_nm_film_percent": 53, "absorption_of_a_small_sphere_in_water_um2_per_um3": {"400 to 700 nm": 41, "700 to 1350 nm": 4.6}, "mean_interband_ε2_from_800_to_2500_nm": 20}, "ground_state": {"method": "r²SCAN", "program": "dft", "energy_above_hull_meV_per_atom": 32, "magnetic_order": "none"}, "notes_on_the_results": {"notes": ["The mean ε₁ first rises through zero at 4.19 eV, but with an ε₂ of 2.5 that is too damped to count as a plasmon. With such a loss a zero counts only if its width is under a fifth of its energy, and this one's width is 1.45 eV. The lowest zero that is sharp, or has little loss, is the plasmon at 5.17 eV.", "Up to 8 eV, the mean ε₂ of the transitions between bands has 5 peaks, of which the lowest in energy and the most prominent are 34 at 1.3 eV, 5.6 at 2.9 eV, 4.4 at 4.9 eV and 6.0 at 6.0 eV. It is already over 1 at 0.3 eV, the lowest energy that is looked at, so no onset is given. A clear window, in which it stays under 1 just above the plasmon, is looked for only where the plasmon lies under 5 eV.", "Between 0.5 and 5 eV, a small sphere of it in water absorbs with its most prominent peak at 3.67 eV, where its cross-section for each volume is 90 μm² per μm³ and ε is −1.6 + 3.2i. The sphere's plasmon needs ε₁ near −3.5 and a small ε₂.", "The remaining notes are on the crystal's structure and ground state.", "The crystal lies 32 meV per atom above another structure of this formula, one from Alexandria in space group P2_1/m."]}, "run_times": {"this_property": ["r²SCAN single point with independent-particle optics (4 atoms, 9×9×9 k-mesh, 72 bands, k·p interpolation between the k-points): 40 s on 4 vCPUs (Intel Xeon)."]}}